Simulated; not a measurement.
{"formula": "BiO(NO3)", "space_group": "Aem2", "property": "relaxed structure and formation energy", "method": {"name": "r²SCAN+rVV10", "program": "dft", "known_error": "On layered crystals in our tests, it missed measured formation enthalpies by 0.08 eV per atom and volumes by 1.9% on average. Its competing phases and elements may have used any of our builds. Put on one zero, their energies agreed within 0.13 meV per atom in nine of ten, but about one magnetic run in fifty ended in another state."}, "notes": ["The values with spin–orbit coupling rest on a further run, with no atom moved. All the others leave it out. In our tests on four compounds of Pb, formation energies lay 0.12 eV per atom below measured enthalpies on average without the coupling, and 0.03 below with it.", "The hull is built from a list of measured and predicted phases of these elements, in the same method. Most of those were relaxed by a learned potential and then loosely by DFT, which in a few left the potential's cell as it was.", "Without spin–orbit coupling, which lowers free atoms of Tl, Pb, Bi and Po, the cohesive energy is too high.", "A label such as O1 counts that element's sites, in the structure's order.", "The formation energy is relative to rhombohedral Bi, N₂ molecules and O₂ molecules.", "Without spin–orbit coupling, a wide gap in r²SCAN+rVV10 of an oxide of Bi is typically within about 10% of the measured edge of absorption.", "With spin–orbit coupling a gap in r²SCAN+rVV10 is usually too narrow, so it needn't be nearer the real one than the gap without."], "caution": "Some of these results are doubtful; see the notes after them.", "structure": {"cell": {"a": 9.434, "b": 5.762, "c": 5.763}, "sites": [["Bi", "4c", 0.1285, 0.25, 0], ["N", "4c", 0.3586, 0.25, 0.3599], ["O", "4a", 0, 0, 0.2079], ["O", "4c", 0.4629, 0.25, 0.4771], ["O", "8d", 0.2975, 0.0626, 0.2906]], "relaxed_in": "r²SCAN+rVV10", "before_relaxation": {"source": "a calculated one, made by putting other elements into a structure from the Materials Project or the Crystallography Open Database and relaxing it with the learned potential PET-OMat", "space_group": "Aem2", "cell": {"a": 10.451, "b": 5.799, "c": 5.913}, "sites": [["Bi", "4c", 0.1168, 0.25, 0], ["N", "4c", 0.3308, 0.25, 0.339], ["O", "4a", 0, 0, 0.2082], ["O", "4c", 0.4268, 0.25, 0.4534], ["O", "8d", 0.2741, 0.0614, 0.2715]]}}, "values": {"formation_energy_eV_per_atom": -0.771, "energy_above_hull_meV_per_atom": 43, "cohesive_energy_eV_per_atom": 3.89, "band_gap_eV": 3.34, "gap_is_direct": false, "least_direct_gap_eV": 3.4, "density_g_per_cm3": 6.08, "volume_Å3_per_atom": 13.05, "magnetic_order": "none", "formation_energy_with_spin_orbit_eV_per_atom": -0.69, "band_gap_with_spin_orbit_eV": 2.84, "least_direct_gap_with_spin_orbit_eV": 3.11, "dimensions_of_bonding": 2, "is_polar": true, "nearest_neighbours_Å": {"N–O": 1.19, "Bi–O": 2.23}, "neighbours": {"Bi": "8 O (2 at 2.23 and 6 at 2.53 to 2.69 Å, the nearest two 80° apart)", "N": "3 O (1 at 1.19 and 2 at 1.29 Å)", "O1": "4 Bi (2 at 2.23 and 2 at 2.53 Å, the nearest two 115° apart)", "O2": "1 N at 1.19 Å", "O3": "1 N at 1.29 Å and 2 Bi at 2.55 and 2.69 Å"}, "shortest_distances_of_other_pairs_Å": {"Bi–N": 3.0, "Bi–Bi": 3.77}, "lowest_mixture_of_other_formulas": [{"formula": "Bi(NO3)3", "space_group": "P2_1/c", "share_of_atoms": 0.619, "formation_energy_eV_per_atom": -0.541, "structure_is_by_analogy": true}, {"formula": "Bi5O7(NO3)", "space_group": "P2_1/c", "share_of_atoms": 0.381, "formation_energy_eV_per_atom": -1.173, "structure_is_from": "the Materials Project"}], "energy_above_that_mixture_meV_per_atom": 11}, "measured": ["Measured on BiONO3 (phase not stated): density 4.93 g/cm³ (298 K)."], "notes_on_the_results": {"notes": ["DFT reaches this structure both by itself and after a learned potential has taken the relaxation's first steps. Its relaxation looked for no distortion of lower symmetry, except any that an order of spins or orbitals brings. A separate calculation of its harmonic phonons, in the same method, gave an imaginary mode. That may mean that the crystal would distort at 0 K. These values are for the structure as given.", "Through its 8 O, Bi shares edges with 8 Bi and 1 N, and corners with 2 N. Through its 3 O, N shares an edge with 1 Bi, and corners with 2 Bi.", "The strongest bonds, judged by their lengths, form layers, and the shortest contact between those is N–O at 2.78 Å.", "The crystal lies 43 meV per atom above another structure of this formula, one built by analogy with a form of YNO₄, in space group Pcca. That structure has a formation energy of −0.814 eV per atom and 12.2 Å³ per atom, and is listed with 24 atoms in its primitive cell. On its own mesh of k-points, that structure's gap is 3.1 eV in r²SCAN+rVV10.", "No moments survive from a start with parallel spins.", "The band gap is indirect, from a point near k = (0.11, 0.47, 0.33) to a point near k = (0.49, 0.61, 0). The least direct gap lies at a point near k = (0.49, 0.61, 0). Here k is in the reciprocal axes of the conventional cell."]}, "run_times": {"relaxation_and_ground_state": ["r²SCAN+rVV10 single point, 3 runs (12 atoms): from 10 s (48 k-points) to 18 s (64 k-points, spin-polarised) on 4 vCPUs (AMD EPYC), summing to 46 s.", "r²SCAN+rVV10 relaxation, 3 runs (12 atoms): from 15 s (48 k-points, 6 steps) to 27 s (64 k-points, 11 steps) on 4 vCPUs (AMD EPYC), summing to 58 s.", "r²SCAN+rVV10 relaxation (12 atoms, 256 k-points, 2 steps): 6 s on 16 vCPUs (AMD EPYC).", "r²SCAN+rVV10 single point with band energies (12 atoms, 64 k-points, bands at 80 k-points): 8 s on 16 vCPUs (AMD EPYC).", "r²SCAN+rVV10 single point with band energies, 2 runs (12 atoms, 64 k-points): 9 s (bands at 20 k-points) and 10 s (bands at 30 k-points) on 4 vCPUs (AMD EPYC).", "r²SCAN+rVV10+SOC single point with band energies, 2 runs (12 atoms, 48 k-points): 9 s (bands at 13 k-points) and 12 s (with a search for the band edges over many further k-points) on 16 vCPUs (AMD EPYC).", "Together these used 18 vCPU-minutes."]}}